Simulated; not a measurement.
{"formula": "Cd2AsCl", "space_group": "Pmma", "property": "band gap", "method": {"name": "HSE06, without phonons or spin–orbit coupling, but for the values that name the coupling", "program": "dft", "known_error": "In our tests on 150 semiconductors to which it gave 1 to 4 eV, HSE06 missed the measured gap by 0.3 eV on average, and was up to about 1 eV too narrow in ionic ones."}, "notes": ["Coordinates of k are in the reciprocal axes of the conventional cell."], "values": {"band_gap_eV": 1.66, "gap_type": "indirect", "valence_top_at": "zone-boundary point k = (0, 0.5, 0)", "conduction_bottom_at": "Γ", "least_direct_gap_eV": 1.87, "least_direct_gap_at": "Γ", "band_gap_with_spin_orbit_eV": 1.67}, "structure": {"cell": {"a": 10.899, "b": 4.663, "c": 8.987}, "sites": [["Cd", "2a", 0, 0, 0], ["Cd", "2e", 0.25, 0, 0.3047], ["Cd", "4j", 0.079, 0.5, 0.7092], ["As", "4i", 0.0193, 0, 0.2797], ["Cl", "2f", 0.25, 0.5, 0.5008], ["Cl", "2f", 0.25, 0.5, 0.9234]], "relaxed_in": "r²SCAN+rVV10", "starting_structure": "a calculated one, made by putting other elements into a structure from the Materials Project or the Crystallography Open Database and relaxing it with the learned potential PET-OMat"}, "ground_state": {"method": "r²SCAN+rVV10", "program": "dft", "energy_above_hull_meV_per_atom": 43, "band_gap_eV": 1.24, "magnetic_order": "none"}, "notes_on_the_results": {"notes": ["The gap with spin–orbit coupling is HSE06's, plus the 0.01 eV that the coupling adds to the gap in r²SCAN on this structure."]}, "run_times": {"this_property": ["HSE06 single point with band energies (16 atoms, 54 k-points, bands at 5 k-points): 40 s on 32 vCPUs (Intel Xeon).", "r²SCAN single point, 2 runs (16 atoms): 15 s (24 k-points) and 35 s (96 k-points) on 4 vCPUs (Intel Xeon).", "r²SCAN single point with band energies (16 atoms, 24 k-points, bands at 54 k-points): 7 s on 16 vCPUs (AMD EPYC).", "r²SCAN single point with band energies (16 atoms, 24 k-points, bands at 14 k-points): 25 s on 4 vCPUs (Intel Xeon).", "r²SCAN+SOC single point with band energies (16 atoms, 24 k-points, with a search for the band edges over many further k-points): 12 s on 16 vCPUs (AMD EPYC).", "Together these used 31 vCPU-minutes.", "Of these, the runs added for a study of the band edges with spin–orbit coupling (methods run: r²SCAN, r²SCAN+SOC) used 10 vCPU-minutes.", "A calculation may also rest on runs that weren't added for it."]}}